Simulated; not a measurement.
{"material": "NbC on InGaAs₂(110)", "family": "semiconductors under one contact", "design": {"semiconductor": "InGaAs2", "face": "(110)", "contact": "NbC"}, "name": "NbC on InGaAs₂(110)", "semiconductor": "InGaAs2", "semiconductor_face": "(110)", "contact": "NbC", "contact_structure": "rock salt", "contact_space_group": "Fm-3m", "spin": "none, so any magnetic order is left out", "terminating_element": null, "segregated_element": null, "method": "Periodic cells of alternating semiconductor and contact, each with two interfaces and its own orientation of the contact, which takes the strain. The learned potential PET-MAD chose each cell's endings and arrangement. Our DFT code then relaxed all but the semiconductor's middle in r²SCAN (PAW, 480 eV). A barrier joins r²SCAN's Fermi level to the bulk's HSE06 band edges through the electrostatic potential in that middle, with spin–orbit coupling in the valence edge. It and the interface energy are means of the cell's two interfaces. The interface energy is against the bulk semiconductor and the strained contact, whose strain energy is the learned potential's, at the chemical potentials given, which are in the middle of any range that is left free, and against the pure element for any added atoms. That with no reservoir has each cell at the potentials that favour it least, of those that the two crystals allow with the difference between the two mixed elements held as given. A relaxation has settled once its forces are under 0.12 eV/Å and the next step promises under 0.03 eV, or once they are under 0.35 eV/Å and two steps have gained under 0.03 eV.", "check_against_measurements": {"summary": "The calculated electron barriers were compared with 84 published values, for cleanly laid metals and a few silicides on 16 semiconductors, and their difference between two semiconductors under one contact was 0.42 eV off (root mean square), or 0.38 eV without two partly finished cases. Diamond, SiC, GaN and ZnO were then set aside, as their barriers had been 0.6 to 1.2 eV off in separate checks of changing the contact, and on the other eleven it was 0.30 eV off, against 0.58 eV for predicting none, with barriers that were 0.16 eV too low on average, and nearly 0.4 eV on ZnS, ZnTe and CdTe. The difference between two contacts on one III–V crystal was worse than predicting none, and so was that between two nitrides or other such compounds on Si or Ge. On Ge, counting a later comparison, six of the seven contacts that were calculated under 0.35 eV measure 0.49 to 0.60. The ordered alloys, InAs, GaSb, AlSb, AlP, BP, BAs, BeTe, CdSe, the polar faces of CdS, compound contacts on any of these but Si and Ge, hole barriers, interface energies and the effect of changing the face are unchecked.", "properties": {"electron barrier": {"bar": "missed, with an error in a change of 0.42 eV, against a bar of 0.40 and 1.50 for predicting no change, once two partly finished cases are counted", "least_change_taken_as_resolved": "0.45 eV"}}, "failed": {"a barrier's change between two contacts on one III–V crystal": "an error in a change of 0.22 eV, against a bar of 0.40 and 0.17 for predicting no change", "a barrier's change between two nitrides or other such compounds on Si or Ge": "an error in a change of 0.36 eV, against a bar of 0.40 and 0.26 for predicting no change"}}, "notes": ["with one cell, the barrier is that of the arrangement found, and another search could give a different one", "arsenic's chemical potential is against its layers as r²SCAN relaxed them, which lie much further apart than in grey arsenic", "every interface is clean and at 0 K; the search lets the outer 3 to 4 Å of each crystal mix, which for a reactive metal can take up most or all of the contact, as that may be only 11 Å thick", "the search is short and can miss the lowest arrangement, and the barriers have no image lowering or band bending", "the k-mesh is shifted to leave out the zone's centre, so states at a band's very edge aren't sampled; a negative barrier means that the Fermi level lies in the band, and its size is rough", "VASP supplied the band edges' small steps from the k-mesh to the true extrema, and the spin–orbit shift", "the two mixed elements' chemical potentials differ as the energies of formation of InAs and GaAs do, or as nearly as the contact allows", "InGaAs₂ is an ordered crystal, which stands for the alloy with equal parts"], "caution": "Some of these results are doubtful; see the notes after them.", "electron_barrier_eV": -0.25, "hole_barrier_eV": 0.77, "hse06_band_gap_eV": 0.52, "interface_energy_J_per_m2": 0.83, "interface_energy_with_no_reservoir_J_per_m2": 1.51, "values_are": "means over the cells", "cells_without_a_result": 0, "barrier_standard_error_eV": 0.14, "barrier_standard_error_is": "from the 0.14 eV by which such a contact's cells usually scatter", "chemical_potentials_against_the_elements_eV": {"In": -0.36, "Ga": -0.49, "As": -0.36, "Nb": -0.69, "C": -0.69}, "cells": [{"contact_face": "(111)", "contact_strains_percent": [5.0, -2.0], "area_angstrom2": 98.4, "formula": "C55As52Ga25In25Nb66", "electron_barrier_eV": -0.25, "hole_barrier_eV": 0.77, "interface_energy_J_per_m2": 0.83, "depth_of_the_deepest_atom_whose_bonding_differs_from_the_bulks_angstrom": 4.4, "k_mesh": [4, 2, 1], "largest_force_eV_per_angstrom": 0.078, "relaxation_settled": true, "thickest_mixed_layer_angstrom": 0.0, "contact_atoms": 121, "contact_atoms_over_3.6_angstrom_from_the_semiconductors": 92, "structure_from_the_learned_potential": {"lattice_angstrom": [[8.308, 0.0, 0.0], [0.0, 11.84, 0.0], [-1.626, 1.527, 40.736]], "species": ["Nb", "Nb", "Nb", "Nb", "Nb", "Nb", "Nb", "Nb", "Nb", "Nb", "Nb", "C", "C", "C", "C", "C", "C", "C", "C", "C", "C", "C", "Nb", "Nb", "Nb", "Nb", "Nb", "Nb", "Nb", "Nb", "Nb", "Nb", "Nb", "As", "As", "As", "As", "As", "As", "Ga", "In", "In", "In", "In", "As", "Ga", "Ga", "Ga", "Ga", "As", "As", "As", "As", "As", "In", "As", "In", "As", "In", "As", "In", "Ga", "As", "Ga", "As", "Ga", "As", "Ga", "As", "As", "In", "As", "In", "As", "In", "As", "In", "Ga", "As", "Ga", "As", "Ga", "As", "Ga", "As", "As", "In", "As", "In", "As", "In", "As", "In", "Ga", "As", "Ga", "As", "Ga", "As", "Ga", "As", "As", "As", "As", "As", "In", "In", "In", "In", "Ga", "Ga", "Ga", "As", "As", "Ga", "As", "As", "As", "As", "As", "As", "In", "In", "In", "In", "In", "Ga", "Ga", "Ga", "Ga", "As", "As", "As", "As", "As", "Nb", "Nb", "Nb", "Nb", "Nb", "Nb", "Nb", "Nb", "Nb", "Nb", "Nb", "C", "C", "C", "C", "C", "C", "C", "C", "C", "C", "C", "Nb", "Nb", "Nb", "Nb", "Nb", "Nb", "Nb", "Nb", "Nb", "Nb", "Nb", "C", "C", "C", "C", "C", "C", "C", "C", "C", "C", "C", "Nb", "Nb", "Nb", "Nb", "Nb", "Nb", "Nb", "Nb", "Nb", "Nb", "Nb", "C", "C", "C", "C", "C", "C", "C", "C", "C", "C", "C", "Nb", "Nb", "Nb", "Nb", "Nb", "Nb", "Nb", "Nb", "Nb", "Nb", "Nb", "C", "C", "C", "C", "C", "C", "C", "C", "C", "C", "C"], "cartesian_positions_angstrom": [[2.756, 10.365, -14.674], [7.258, 6.039, -14.678], [8.038, 9.325, -14.661], [1.244, 3.901, -14.654], [2.032, 7.155, -14.641], [5.012, 8.189, -14.648], [4.293, 4.977, -14.626], [5.788, 11.466, -14.625], [0.45, 0.693, -14.628], [3.5, 1.765, -14.603], [6.522, 2.856, -14.596], [0.24, 7.517, -13.401], [2.524, 5.362, -13.355], [0.931, 10.739, -13.348], [6.257, 9.646, -13.352], [3.255, 8.543, -13.341], [3.976, 11.8, -13.323], [7.75, 4.255, -13.332], [1.72, 2.126, -13.324], [5.508, 6.4, -13.313], [4.76, 3.189, -13.29], [6.993, 1.05, -13.286], [0.675, 5.695, -12.317], [1.475, 8.992, -12.252], [6.829, 7.855, -12.265], [4.463, 10.02, -12.247], [2.13, 0.268, -12.208], [3.749, 6.74, -12.163], [5.209, 1.346, -12.169], [2.982, 3.611, -12.196], [8.286, 2.43, -12.19], [7.451, 11.059, -12.109], [5.98, 4.657, -12.107], [7.43, 6.025, -10.288], [0.332, 0.628, -10.201], [8.02, 9.237, -10.225], [5.44, 11.36, -10.151], [2.772, 10.41, -10.178], [4.129, 4.986, -10.015], [1.339, 4.186, -10.183], [3.163, 1.752, -9.87], [1.899, 7.448, -9.89], [5.366, 8.147, -9.796], [6.532, 2.845, -9.717], [0.248, 3.68, -8.17], [8.083, 5.893, -7.308], [4.39, 11.948, -7.026], [0.176, 12.056, -7.333], [3.996, 5.892, -7.234], [2.4, 1.4, -7.369], [6.321, 1.461, -7.37], [5.987, 7.323, -7.344], [1.909, 7.199, -7.326], [0.0, 10.478, -5.193], [6.231, 8.88, -5.193], [0.0, 4.557, -5.193], [6.231, 2.96, -5.193], [4.154, 10.478, -5.193], [2.077, 8.88, -5.193], [4.154, 4.557, -5.193], [2.077, 2.96, -5.193], [0.0, 0.0, -3.116], [6.231, 7.283, -3.116], [0.0, 5.92, -3.116], [6.231, 1.363, -3.116], [4.154, 0.0, -3.116], [2.077, 7.283, -3.116], [4.154, 5.92, -3.116], [2.077, 1.363, -3.116], [0.0, 10.478, -1.038], [6.231, 8.88, -1.038], [0.0, 4.557, -1.038], [6.231, 2.96, -1.038], [4.154, 10.478, -1.038], [2.077, 8.88, -1.038], [4.154, 4.557, -1.038], [2.077, 2.96, -1.038], [0.0, 0.0, 1.038], [6.231, 7.283, 1.038], [0.0, 5.92, 1.038], [6.231, 1.363, 1.038], [4.154, 0.0, 1.038], [2.077, 7.283, 1.038], [4.154, 5.92, 1.038], [2.077, 1.363, 1.038], [0.0, 10.478, 3.116], [6.231, 8.88, 3.116], [0.0, 4.557, 3.116], [6.231, 2.96, 3.116], [4.154, 10.478, 3.116], [2.077, 8.88, 3.116], [4.154, 4.557, 3.116], [2.077, 2.96, 3.116], [0.0, 0.0, 5.193], [6.231, 7.283, 5.193], [0.0, 5.92, 5.193], [6.231, 1.363, 5.193], [4.154, 0.0, 5.193], [2.077, 7.283, 5.193], [4.154, 5.92, 5.193], [2.077, 1.363, 5.193], [0.034, 10.462, 7.224], [8.277, 4.495, 7.247], [4.149, 4.524, 7.25], [4.148, 10.515, 7.31], [6.224, 8.92, 7.244], [2.118, 8.869, 7.278], [2.073, 2.932, 7.295], [6.191, 2.914, 7.295], [8.26, 11.871, 9.221], [-0.0, 5.931, 9.232], [4.272, 5.886, 9.293], [2.122, 7.147, 9.279], [6.264, 7.306, 9.315], [4.044, 11.811, 9.443], [6.182, 1.297, 9.404], [2.026, 1.403, 9.468], [8.171, 10.434, 11.153], [4.516, 4.431, 11.304], [3.82, 10.213, 11.357], [0.105, 4.753, 11.371], [6.053, 8.89, 11.38], [2.217, 3.207, 11.389], [1.757, 8.568, 11.384], [6.598, 2.843, 11.456], [0.414, 11.284, 13.538], [4.865, 5.081, 13.614], [3.347, 10.656, 13.711], [8.297, 5.525, 13.721], [0.607, 8.358, 13.78], [6.001, 7.73, 13.842], [2.788, 6.678, 13.881], [4.45, 1.107, 13.933], [7.375, 2.117, 13.966], [2.124, 3.208, 14.03], [4.115, 8.001, 15.815], [6.37, 5.853, 15.842], [0.277, 3.61, 15.85], [3.288, 4.76, 15.858], [5.6, 2.543, 15.876], [7.138, 9.04, 15.883], [1.787, 10.129, 15.914], [2.616, 1.533, 15.915], [4.812, 11.24, 15.96], [1.119, 6.884, 15.96], [7.844, 0.476, 16.007], [4.583, 6.219, 16.975], [6.814, 4.042, 16.994], [5.355, 9.411, 17.013], [3.801, 2.948, 17.02], [2.332, 8.35, 17.022], [7.588, 7.275, 17.021], [0.788, 1.864, 17.048], [1.553, 5.077, 17.041], [3.068, 11.537, 17.056], [6.064, 0.818, 17.072], [0.043, 10.484, 17.079], [5.051, 4.404, 18.285], [8.064, 5.449, 18.313], [5.811, 7.615, 18.313], [3.567, 9.735, 18.331], [2.019, 3.312, 18.33], [1.304, 11.899, 18.348], [6.58, 10.834, 18.353], [2.83, 6.556, 18.344], [0.541, 8.7, 18.349], [7.312, 2.283, 18.365], [4.294, 1.167, 18.376], [6.289, 5.818, 19.629], [3.272, 4.739, 19.634], [0.251, 3.674, 19.652], [7.058, 9.041, 19.645], [4.041, 7.966, 19.65], [1.014, 6.884, 19.634], [7.803, 0.445, 19.65], [4.782, 11.2, 19.655], [1.775, 10.114, 19.653], [5.527, 2.604, 19.646], [2.51, 1.515, 19.664], [5.272, 9.412, 20.94], [2.248, 8.322, 20.944], [7.538, 7.251, 20.93], [6.02, 0.798, 20.953], [3.006, 11.564, 20.953], [-0.012, 10.496, 20.951], [6.77, 4.034, 20.933], [3.755, 2.962, 20.946], [0.731, 1.866, 20.948], [4.505, 6.17, 20.93], [1.49, 5.105, 20.933], [5.744, 7.597, 22.206], [2.716, 6.518, 22.217], [8.007, 5.447, 22.214], [6.496, 10.836, 22.217], [3.476, 9.752, 22.215], [0.453, 8.674, 22.211], [7.243, 2.232, 22.22], [4.224, 1.152, 22.224], [1.206, 11.91, 22.227], [4.98, 4.374, 22.218], [1.957, 3.3, 22.222], [4.692, 11.184, 23.495], [1.681, 10.108, 23.49], [6.965, 9.03, 23.485], [5.452, 2.585, 23.507], [2.431, 1.507, 23.496], [7.717, 0.435, 23.494], [6.212, 5.802, 23.478], [3.186, 4.724, 23.501], [0.168, 3.648, 23.501], [3.956, 7.961, 23.484], [0.919, 6.882, 23.491], [5.185, 9.383, 24.776], [2.171, 8.29, 24.777], [7.447, 7.23, 24.781], [5.927, 0.79, 24.783], [2.918, 11.54, 24.793], [-0.104, 10.46, 24.772], [6.685, 4.013, 24.795], [3.663, 2.933, 24.804], [0.642, 1.862, 24.802], [4.427, 6.141, 24.776], [1.408, 5.08, 24.796]]}, "structure_relaxed_in_r2scan": {"lattice_angstrom": [[8.308, 0.0, 0.0], [0.0, 11.84, 0.0], [-1.534, 1.484, 40.771]], "species": ["Nb", "Nb", "Nb", "Nb", "Nb", "Nb", "Nb", "Nb", "Nb", "Nb", "Nb", "C", "C", "C", "C", "C", "C", "C", "C", "C", "C", "C", "Nb", "Nb", "Nb", "Nb", "Nb", "Nb", "Nb", "Nb", "Nb", "Nb", "Nb", "As", "As", "As", "As", "As", "As", "Ga", "In", "In", "In", "In", "As", "Ga", "Ga", "Ga", "Ga", "As", "As", "As", "As", "As", "In", "As", "In", "As", "In", "As", "In", "Ga", "As", "Ga", "As", "Ga", "As", "Ga", "As", "As", "In", "As", "In", "As", "In", "As", "In", "Ga", "As", "Ga", "As", "Ga", "As", "Ga", "As", "As", "In", "As", "In", "As", "In", "As", "In", "Ga", "As", "Ga", "As", "Ga", "As", "Ga", "As", "As", "As", "As", "As", "In", "In", "In", "In", "Ga", "Ga", "Ga", "As", "As", "Ga", "As", "As", "As", "As", "As", "As", "In", "In", "In", "In", "In", "Ga", "Ga", "Ga", "Ga", "As", "As", "As", "As", "As", "Nb", "Nb", "Nb", "Nb", "Nb", "Nb", "Nb", "Nb", "Nb", "Nb", "Nb", "C", "C", "C", "C", "C", "C", "C", "C", "C", "C", "C", "Nb", "Nb", "Nb", "Nb", "Nb", "Nb", "Nb", "Nb", "Nb", "Nb", "Nb", "C", "C", "C", "C", "C", "C", "C", "C", "C", "C", "C", "Nb", "Nb", "Nb", "Nb", "Nb", "Nb", "Nb", "Nb", "Nb", "Nb", "Nb", "C", "C", "C", "C", "C", "C", "C", "C", "C", "C", "C", "Nb", "Nb", "Nb", "Nb", "Nb", "Nb", "Nb", "Nb", "Nb", "Nb", "Nb", "C", "C", "C", "C", "C", "C", "C", "C", "C", "C", "C"], "cartesian_positions_angstrom": [[2.76, 10.444, -14.68], [7.25, 6.097, -14.665], [8.034, 9.355, -14.662], [1.244, 3.966, -14.668], [1.981, 7.192, -14.636], [5.003, 8.238, -14.627], [4.249, 5.054, -14.664], [5.77, 11.529, -14.658], [0.45, 0.724, -14.631], [3.474, 1.784, -14.608], [6.509, 2.915, -14.61], [0.228, 7.577, -13.396], [2.496, 5.421, -13.37], [0.948, 10.782, -13.387], [6.234, 9.702, -13.381], [3.236, 8.594, -13.346], [3.979, 11.857, -13.364], [7.749, 4.286, -13.344], [1.727, 2.182, -13.337], [5.489, 6.477, -13.351], [4.75, 3.231, -13.32], [6.984, 1.115, -13.346], [0.64, 5.746, -12.305], [1.467, 9.069, -12.223], [6.832, 7.927, -12.242], [4.451, 10.111, -12.232], [2.134, 0.308, -12.2], [3.742, 6.775, -12.168], [5.236, 1.377, -12.181], [3.008, 3.687, -12.193], [8.303, 2.468, -12.209], [7.459, 11.107, -12.176], [5.96, 4.744, -12.135], [7.369, 6.081, -10.292], [0.332, 0.705, -10.215], [7.963, 9.356, -10.215], [5.589, 11.457, -10.191], [2.754, 10.418, -10.183], [4.123, 5.08, -10.057], [1.308, 4.197, -10.202], [3.193, 1.858, -9.878], [1.9, 7.49, -9.888], [5.315, 8.281, -9.789], [6.529, 2.877, -9.736], [0.224, 3.759, -8.178], [8.075, 5.933, -7.283], [4.354, 12.001, -7.002], [0.165, 11.99, -7.463], [4.0, 5.851, -7.295], [2.356, 1.415, -7.386], [6.331, 1.462, -7.38], [5.974, 7.338, -7.352], [1.925, 7.203, -7.31], [0.0, 10.478, -5.193], [6.231, 8.88, -5.193], [0.0, 4.557, -5.193], [6.231, 2.96, -5.193], [4.154, 10.478, -5.193], [2.077, 8.88, -5.193], [4.154, 4.557, -5.193], [2.077, 2.96, -5.193], [0.0, 0.0, -3.116], [6.231, 7.283, -3.116], [0.0, 5.92, -3.116], [6.231, 1.363, -3.116], [4.154, 0.0, -3.116], [2.077, 7.283, -3.116], [4.154, 5.92, -3.116], [2.077, 1.363, -3.116], [0.0, 10.478, -1.038], [6.231, 8.88, -1.038], [0.0, 4.557, -1.038], [6.231, 2.96, -1.038], [4.154, 10.478, -1.038], [2.077, 8.88, -1.038], [4.154, 4.557, -1.038], [2.077, 2.96, -1.038], [0.0, 0.0, 1.038], [6.231, 7.283, 1.038], [0.0, 5.92, 1.038], [6.231, 1.363, 1.038], [4.154, 0.0, 1.038], [2.077, 7.283, 1.038], [4.154, 5.92, 1.038], [2.077, 1.363, 1.038], [0.0, 10.478, 3.116], [6.231, 8.88, 3.116], [0.0, 4.557, 3.116], [6.231, 2.96, 3.116], [4.154, 10.478, 3.116], [2.077, 8.88, 3.116], [4.154, 4.557, 3.116], [2.077, 2.96, 3.116], [0.0, 0.0, 5.193], [6.231, 7.283, 5.193], [0.0, 5.92, 5.193], [6.231, 1.363, 5.193], [4.154, 0.0, 5.193], [2.077, 7.283, 5.193], [4.154, 5.92, 5.193], [2.077, 1.363, 5.193], [0.038, 10.469, 7.218], [8.272, 4.493, 7.228], [4.14, 4.55, 7.25], [4.144, 10.522, 7.297], [6.225, 8.932, 7.249], [2.121, 8.868, 7.288], [2.076, 2.937, 7.307], [6.174, 2.93, 7.291], [8.253, 11.894, 9.216], [-0.011, 5.932, 9.212], [4.284, 5.915, 9.303], [2.114, 7.152, 9.274], [6.276, 7.338, 9.32], [4.04, 11.793, 9.454], [6.165, 1.307, 9.368], [2.033, 1.41, 9.47], [8.16, 10.468, 11.137], [4.536, 4.462, 11.308], [3.796, 10.175, 11.333], [0.097, 4.746, 11.355], [6.057, 8.897, 11.428], [2.241, 3.239, 11.38], [1.683, 8.557, 11.396], [6.602, 2.822, 11.443], [0.468, 11.314, 13.526], [4.856, 5.003, 13.683], [3.408, 10.541, 13.731], [8.294, 5.388, 13.77], [0.643, 8.402, 13.817], [5.962, 7.814, 13.876], [2.762, 6.65, 13.892], [4.389, 1.082, 13.919], [7.302, 2.094, 13.954], [2.116, 3.182, 14.02], [4.085, 7.934, 15.854], [6.357, 5.876, 15.859], [0.255, 3.566, 15.876], [3.225, 4.74, 15.872], [5.592, 2.485, 15.911], [7.066, 9.014, 15.917], [1.753, 10.112, 15.904], [2.597, 1.535, 15.945], [4.782, 11.22, 15.974], [1.126, 6.879, 15.977], [7.817, 0.454, 15.991], [4.568, 6.186, 17.028], [6.799, 4.037, 17.028], [5.318, 9.386, 17.063], [3.778, 2.927, 17.06], [2.3, 8.348, 17.066], [7.579, 7.28, 17.055], [0.762, 1.837, 17.087], [1.518, 5.058, 17.08], [3.054, 11.526, 17.084], [6.06, 0.798, 17.122], [0.024, 10.475, 17.095], [5.026, 4.391, 18.281], [8.058, 5.463, 18.317], [5.824, 7.605, 18.382], [3.528, 9.715, 18.34], [1.997, 3.295, 18.364], [1.298, 11.912, 18.361], [6.564, 10.856, 18.357], [2.806, 6.552, 18.377], [0.514, 8.68, 18.381], [7.293, 2.22, 18.399], [4.304, 1.128, 18.413], [6.294, 5.806, 19.648], [3.274, 4.733, 19.652], [0.246, 3.656, 19.655], [7.05, 9.03, 19.661], [4.031, 7.951, 19.656], [1.014, 6.878, 19.66], [7.802, 0.431, 19.678], [4.78, 11.189, 19.674], [1.764, 10.107, 19.662], [5.537, 2.589, 19.659], [2.515, 1.509, 19.674], [5.273, 9.408, 20.976], [2.255, 8.322, 20.987], [7.548, 7.233, 21.006], [6.035, 0.784, 21.03], [3.009, 11.56, 20.997], [-0.008, 10.47, 20.994], [6.783, 4.026, 20.964], [3.777, 2.944, 20.987], [0.743, 1.843, 21.006], [4.521, 6.156, 20.99], [1.494, 5.09, 20.986], [5.765, 7.602, 22.234], [2.748, 6.52, 22.237], [8.033, 5.438, 22.238], [6.518, 10.826, 22.248], [3.506, 9.747, 22.246], [0.481, 8.681, 22.241], [7.283, 2.231, 22.244], [4.251, 1.142, 22.246], [1.225, 11.896, 22.245], [5.001, 4.374, 22.239], [1.99, 3.302, 22.24], [4.727, 11.182, 23.492], [1.726, 10.105, 23.496], [7.01, 9.021, 23.486], [5.497, 2.577, 23.486], [2.476, 1.513, 23.476], [7.768, 0.43, 23.499], [6.252, 5.795, 23.49], [3.226, 4.717, 23.517], [0.2, 3.647, 23.493], [4.006, 7.955, 23.492], [0.964, 6.889, 23.483], [5.238, 9.391, 24.815], [2.22, 8.308, 24.816], [7.5, 7.236, 24.815], [5.988, 0.794, 24.817], [2.97, 11.548, 24.824], [-0.042, 10.474, 24.816], [6.745, 4.012, 24.827], [3.726, 2.938, 24.827], [0.707, 1.867, 24.824], [4.482, 6.162, 24.825], [1.464, 5.089, 24.829]]}}], "notes_on_the_results": {"notes": ["at electron barriers under 0.17 eV the Fermi level is inside r²SCAN's own conduction band, whose electrons may hold the barrier up", "the search could add or remove atoms at the chemical potentials given, as if from a reservoir, and the interface energy includes what that gained; had the two crystals been their only source, with pure elements left over or the alloy's proportions shifted, the same cells would give 1.51 J/m², or less if those elements reacted in turn", "the calculated gap is 0.2 to 0.4 eV narrower than the measured one"]}, "run_times": ["structure search with the learned potential PET-MAD, 5 runs (168 to 239 atoms): 720 to 1,165 s each on 16 vCPUs (AMD EPYC).", "r²SCAN relaxation in our DFT code (223 atoms): 751 s on 60 vCPUs (AMD EPYC).", "r²SCAN single point in our DFT code (223 atoms): 626 s on 60 vCPUs (Intel Xeon)."]}